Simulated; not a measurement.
{"step": "Ru(Me-amd)* + H* → Ru* + HMe-amd*", "abbreviations": {"HMe-amd": "N,N'-dimethylacetamidine, C4H10N2", "Me-amd": "N,N'-dimethylacetamidinate, C4H9N2"}, "face": "Ru(0001)", "about": "Part of a network of reactions for the thermal atomic layer deposition of Ru on itself. The slab was cut from the crystal at rev-vdW-DF2's lattice (a = 2.711, c = 4.276 Å), and is 6.4 Å thick, with its lowest 50% of atoms held. In rev-vdW-DF2's tests of this slab with Cl, CO and an adatom, a finer k-mesh than the energies' moved an energy of adsorption by up to 0.01 eV (0.5%), a wider cell (where the site was the same) by 0.01 eV (0.6%), and more held layers by 0.07 eV (3.3%), where the percentages are of those energies' mean size.", "method": "Plane-wave PAW DFT in our DFT code. rev-vdW-DF2 made the structures and vibrations, from starts that learned potentials proposed, and r²SCAN+rVV10, optB88-vdW and RPBE are single points on those structures. optB88-vdW is close kin to rev-vdW-DF2, so their agreement shows little, and RPBE has no dispersion, so it binds large fragments too weakly. A star marks what is adsorbed. Each fragment is alone in its cell on a clean face, where a film that grows is crowded and rough. Energies are electronic, with no zero-point energy unless they say so. The slab is Ru64, with its lowest 32 atoms held, in a cell of 1.02 nm² by 25 Å, with a dipole correction. Its k-mesh is 2×2 shifted for structures and 3×3 shifted for energies, which are extrapolated from a Gaussian smearing of 0.2 eV. Each energy had a search for lower electronic states. rev-vdW-DF2's also tested for a magnet, and the other methods have spin only where it found one. Wavenumbers are with the slab held still, so by the reduced mass the stretch of a bond to one of its atoms is too low, by up to about half where that atom is much the lighter. Reactants and products are each at their lowest found, and apart, from runs that aren't among those timed here. Atoms count as bonded within 1.22 times the sum of their covalent radii plus 0.1 Å, and hollows of different stacking aren't told apart.", "search": "The learned potential PET-MAD began 32 scans, and refined the lowest. Another learned potential climbed from 32 copies of the lowest tops. DFT tried 2 of the lowest paths, and a lower one may exist. Moves between sites and conformers are taken to be faster than the step. One calculator jumped between all these structures, which is the likely cause of any warning on its trajectory's energy.", "known_errors": ["Against 15 barriers of small molecules on Ru, Rh, Ir and NiAl, derived from measurements (three are those of functionals that match molecular beams, one of them RPBE), the mean absolute error was 0.41 eV (46% of the mean size) in rev-vdW-DF2, 0.50 (55%) in r²SCAN+rVV10, 0.35 (39%) in optB88-vdW and 0.16 (18%) in RPBE. On average rev-vdW-DF2 put the 7 from the gas 0.56 eV (77%) too low, the 5 splittings on the surface 0.29 eV (31%) too low and the 3 recombinations 0.28 eV (22%) too high. In rev-vdW-DF2, 29 differences between them of over 0.2 eV (0.87 on average) were 58% off, and 86% had the right sign. So rev-vdW-DF2 missed our pass mark (0.2 eV and 25%, with differences under 50% off and 85% right in sign). RPBE met it. Trends between faces are barely tested. No measured case had a halogen, a precursor or a large ligand, or was on Mo or a silicide.", "In all 26 whole reactions that were checked against tabulated enthalpies (of metal halides, carbonyls and RuO₄), all four methods put the way from the gaseous precursor to the film too far uphill, by a mean 1.6 to 1.9 eV a molecule (47% to 57% of the mean size). Their spread doesn't show this error, and how it's shared among the steps is unknown.", "A random 162 steps were searched again on PET-MAD alone, about three times as hard and from another seed. In rev-vdW-DF2 its top was over 0.1 eV lower (about 14% of a typical barrier) in 24, and that much higher in 11. Only 10 of the lower ones were converged saddles that lead to the products, and those were at most 0.5 eV lower.", "As a test of the program alone, VASP made r²SCAN+rVV10 single points on the same structures for 1099 steps of smaller fragments without spin. Its barriers differed from our DFT code's by a mean 0.004 eV (0.6% of their mean size), and by at most 0.03."], "outcome": "The top is a saddle that was converged on DFT's forces, with a negative curvature along its mode. DFT relaxations from its two sides gave the structures before and after it. Those could stop at 0.05 eV/Å, so either may be a shelf and no true minimum. It's the highest point of a path of several stages, not all of which DFT followed.", "top_above_the_reactants_eV": {"rev-vdW-DF2": 1.26, "r²SCAN+rVV10": 1.44, "optB88-vdW": 1.2, "RPBE": 1.2, "range": "0.24 eV, 19% of their mean size (0.24 eV without RPBE)"}, "reaction_energy_eV": {"rev-vdW-DF2": 0.13, "r²SCAN+rVV10": 0.19, "optB88-vdW": 0.15, "RPBE": 0.21, "range": "0.08 eV, 47% of their mean size (0.06 eV without RPBE)", "signs": "agree"}, "rates": {"about": "By transition-state theory, at kT/h over the highest in free energy of the top and the two sides, with no tunnelling, diffusion or count of equivalent paths. Where two fragments meet, a constant is per site, and is to be multiplied by both coverages. The adsorbate's atoms vibrate harmonically on a rigid slab, with imaginary modes and those under 50 cm⁻¹ raised to that, which understates the entropy of what is loosely bound.", "°C": [200, 300, 400], "forward": {"rev-vdW-DF2_zero_point_change_to_the_top_eV": 0.11, "rev-vdW-DF2_prefactor_over_the_top_at_300_°C_per_s": "1.0e+13", "log10_rate_constant_per_s": {"rev-vdW-DF2": [-1.7, 0.9, 2.7], "r²SCAN+rVV10": [-3.5, -0.6, 1.4], "optB88-vdW": [-1.0, 1.5, 3.2], "RPBE": [-1.0, 1.5, 3.2], "range": [2.5, 2.1, 1.8], "range_without_RPBE": [2.5, 2.1, 1.8]}}, "backward": {"rev-vdW-DF2_zero_point_change_to_the_top_eV": -0.04, "rev-vdW-DF2_prefactor_over_the_top_at_300_°C_per_s": "2.0e+13", "log10_rate_constant_per_s": {"rev-vdW-DF2": [1.5, 3.6, 5.1], "r²SCAN+rVV10": [0.3, 2.6, 4.2], "optB88-vdW": [2.5, 4.4, 5.7], "RPBE": [3.1, 4.9, 6.2], "range": [2.8, 2.3, 2.0], "range_without_RPBE": [2.2, 1.8, 1.5]}}}, "in_rev-vdW-DF2": {"apart": {"Ru(Me-amd)*": "Ru to 3 Ru; N to 1 Ru (×2)", "H*": "H to 3 Ru", "Ru*": "Ru to 3 Ru", "HMe-amd*": "N to 2 Ru; C to 1 Ru; N to 1 Ru"}, "along_the_path": {"before": {"eV_against_the_top_on_the_structures_mesh": -0.88, "parting_Ru1–N6_Å": 2.13, "forming_N12–H17_Å": 1.04, "bonded": "Ru to 3 Ru; N to 1 Ru (×2); C to 1 Ru"}, "top": {"eV_against_the_top_on_the_structures_mesh": 0.0, "parting_Ru1–N6_Å": 3.19, "forming_N12–H17_Å": 1.05, "bonded": "Ru to 4 Ru; N to 1 Ru (×2)"}, "after": {"eV_against_the_top_on_the_structures_mesh": -0.13, "parting_Ru1–N6_Å": 3.74, "forming_N12–H17_Å": 1.05, "bonded": "Ru to 3 Ru; N to 1 Ru (×2)"}}, "at_the_top": {"bonds_to_the_slab_Å": {"Ru1–Ru(s)": [2.33, 2.33, 2.73, 3.09], "N6–Ru(s)": [2.15], "N12–Ru(s)": [2.26]}, "own_bonds_Å": {"C2–N6": 1.46, "N6–C7": 1.31, "C7–C8": 1.5, "C7–N12": 1.41, "N12–C13": 1.47}, "bader_charge_e": -0.11, "bader_charges_e": {"Ru1": -0.13, "C2": 0.3, "N6": -1.11, "C7": 0.92, "C8": 0.02, "N12": -1.04, "C13": 0.3}, "work_function_eV": {"clean": 5.3, "with_it": 3.51}, "d_band_centre_of_the_bonded_atoms_when_clean_eV": -1.46, "largest_move_of_a_slab_atom_Å": 0.18, "wavenumbers_cm-1": "43i 57 71 90 107 121 151 183 197 204 211 225 265 308 330 386 452 490 556 742 844 960 988 1014 1055 1066 1105 1115 1142 1288 1350 1354 1373 1398 1400 1411 1419 1430 1436 1452 1521 2794 2825 2919 2924 2945 2997 3008 3011 3016 3054", "structure_Å": "Ru1 0.00 0.00 1.81; C2 -3.73 -1.15 2.88; H3 -3.72 -1.32 3.97; H4 -3.68 -0.08 2.68; H5 -4.71 -1.52 2.48; N6 -2.60 -1.80 2.21; C7 -2.18 -2.95 2.70; C8 -2.92 -3.76 3.71; H9 -4.00 -3.58 3.64; H10 -2.59 -3.53 4.74; H11 -2.75 -4.83 3.53; N12 -0.92 -3.39 2.27; C13 -0.22 -4.41 3.08; H14 0.82 -4.46 2.71; H15 -0.67 -5.40 2.92; H16 -0.22 -4.15 4.15; H17 -0.31 -2.54 2.11; Ru(s) 0.62 -1.39 0.04; Ru(s) -0.92 1.21 0.05; Ru(s) 1.83 1.06 0.09; Ru(s) -2.26 -1.31 0.15; Ru(s) -0.89 -3.68 0.03"}}, "run_times": ["a search for a fragment's poses with the learned potential PET-MAD (80 atoms): 421 s on 16 vCPUs (AMD EPYC).", "a search for a step's saddles with the learned potential PET-MAD (81 atoms): 1,399 s on 16 vCPUs (AMD EPYC).", "rev-vdW-DF2 search for a saddle and its ends in our DFT code, with the learned potential PET-MAD choosing the steps (81 atoms): 577 s on 16 vCPUs (AMD EPYC).", "rev-vdW-DF2 relaxation of a slab in our DFT code (64 atoms): 29 s on 16 vCPUs (AMD EPYC).", "rev-vdW-DF2 single point on a slab in our DFT code, with a search for lower electronic states, 3 runs (64 to 81 atoms): 18 to 347 s each on 16 vCPUs (AMD EPYC).", "r²SCAN+rVV10 single point on a slab in our DFT code, with a search for lower electronic states, 2 runs (64 to 81 atoms): 115 to 133 s each on 16 vCPUs (AMD EPYC).", "optB88-vdW single point on a slab in our DFT code, with a search for lower electronic states, 2 runs (64 to 81 atoms): 35 to 49 s each on 16 vCPUs (AMD EPYC).", "RPBE single point on a slab in our DFT code, with a search for lower electronic states, 2 runs (64 to 81 atoms): 31 to 35 s each on 16 vCPUs (AMD EPYC).", "searches for saddles and their ends with a learned potential, and not DFT (81 atoms): 20 s on one shared H100.", "rev-vdW-DF2 force constants of an adsorbate by finite differences in our DFT code, 3 runs (81 atoms): 466 to 560 s each on 16 vCPUs (AMD EPYC)."]}